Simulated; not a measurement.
{"formula": "(C12H10O4N2)Cl2", "space_group": "C2", "property": "refractive index and optical absorption", "method": {"name": "r²SCAN+rVV10 by independent particles, moved to HSE06's gap, without excitons, local fields, phonons or spin–orbit coupling", "program": "dft", "known_error": "In our tests on three crystals of molecules or rare-gas atoms the refractive index was 6 to 9% too high, partly because their relaxed cells are denser than the measured ones."}, "notes": ["Local fields, which are strong in a molecule or a molecular ion, would lower the index most along its bonds, and can halve the birefringence, though they hardly changed a carbonate's.", "The onsets rest on HSE06's gap, which is too narrow in such crystals, and leave out excitons, which lower a real edge and so take back much of that error, or reverse it. In our two tests, that gap lay 0.3 and 0.4 eV above the measured edge of absorption.", "Coordinates of k are in the reciprocal axes of the conventional cell.", "The remaining notes are on the crystal's structure and ground state.", "In a crystal of molecules, the gap in r²SCAN+rVV10 was typically 35 to 45% narrower than by G₀W₀ in our tests."], "values": {"refractive_index_at_long_wavelengths": 1.78, "electronic_permittivity": 3.16, "refractive_index_at_589_nm": 1.83, "refractive_index_at_589_nm_by_polarisation": {"at 41° from a": 1.67, "along b": 1.81, "at 32° from c": 1.98}, "birefringence_at_long_wavelengths": 0.286, "birefringence_at_589_nm": 0.314, "abbe_number": 21, "onset_of_direct_absorption_at_1_per_μm_eV": 3.77, "onset_above_band_gap_eV": 0.06, "onset_of_direct_absorption_at_10_per_μm_eV": 4.38, "direct_absorption_at_589_nm_per_μm": 0, "efficiency_of_an_ideal_solar_cell_0.5_μm_thick_by_direct_absorption_percent": 0.3}, "structure": {"cell": {"a": 12.759, "b": 5.944, "c": 8.494, "beta": 99.13}, "sites": [["C", "4c", 0.0213, 0, 0.3049], ["C", "4c", 0.033, 0.1483, 0.4351], ["C", "4c", 0.057, 0.8134, 0.7096], ["C", "4c", 0.0808, 0.0361, 0.1849], ["C", "4c", 0.1036, 0.3276, 0.4369], ["C", "4c", 0.1572, 0.3612, 0.3101], ["H", "4c", 0.0786, 0.9258, 0.0833], ["H", "4c", 0.1075, 0.5594, 0.8406], ["H", "4c", 0.1155, 0.4454, 0.535], ["H", "4c", 0.1807, 0.243, 0.0882], ["H", "4c", 0.2093, 0.5027, 0.3001], ["O", "4c", 0.0549, 0.6871, 0.8372], ["O", "4c", 0.1162, 0.784, 0.6124], ["N", "4c", 0.1444, 0.2154, 0.1889], ["Cl", "4c", 0.1961, 0.2836, 0.8558]], "relaxed_in": "r²SCAN+rVV10", "starting_structure": "a measured one from the Crystallography Open Database"}, "ground_state": {"method": "r²SCAN+rVV10", "program": "dft", "energy_above_hull_meV_per_atom": 206, "magnetic_order": "none"}, "notes_on_the_results": {"notes": ["Every transition is moved up by 0.90 eV, which makes the least direct gap 3.75 eV, as in HSE06. The band gap in HSE06 is 3.71 eV, and without phonons nothing is absorbed between the two.", "The transition across r²SCAN+rVV10's least direct gap, at a point near k = (0.03, 0.35, 0.5), is forbidden or nearly so: its Kane energy 2|p|²/m is under 0.01 eV. The first transition at that point whose mean Kane energy is 1 eV or more lies 1.45 eV higher.", "The polarisations' onsets lie close together: their spread, from where one reaches 1 per μm to where all do, is 0.07 eV.", "Up to 11 eV, the mean ε₂, smoothed by 0.1 eV, has peaks of 3.0 at 5.2 eV, 4.6 at 5.9 eV, 2.2 at 8.9 eV and 2.1 at 10.6 eV."]}, "run_times": {"this_property": ["HSE06 single point with band energies (30 atoms, 30 k-points, bands at 7 k-points): 30 s on 16 vCPUs (AMD EPYC).", "r²SCAN+rVV10 single point with independent-particle optics (30 atoms, 64 k-points, 129 bands, k·p interpolation between the k-points): 23 s on 16 vCPUs (AMD EPYC).", "r²SCAN+rVV10 single point with independent-particle optics (30 atoms, 64 k-points, 1 k-point for the optics, 44 empty bands): 24 s on 16 vCPUs (AMD EPYC).", "Together these used 21 vCPU-minutes."]}}